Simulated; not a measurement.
{"formula": "PdAg2Au2", "space_group": "P-1", "property": "relaxed structure and formation energy", "method": {"name": "r²SCAN", "program": "dft", "known_error": "On alloys and other crystals with few anions or none in our tests, it missed measured formation enthalpies by 0.05 eV per atom and volumes by 1.5% on average. Its competing phases and elements may have used any of our builds. Put on one zero, their energies agreed within 0.13 meV per atom in nine of ten, but about one magnetic run in fifty ended in another state."}, "notes": ["A learned potential took the relaxation's first steps, and DFT finished it. No distortion of lower symmetry was looked for, except any that an order of spins or orbitals brings, so the crystal may be unstable against one.", "The values with spin–orbit coupling rest on a further run, with no atom moved. All the others leave it out.", "The hull is built from a list of measured and predicted phases of these elements, in the same method. Most of those were relaxed by a learned potential and then loosely by DFT, which in a few left the potential's cell as it was.", "In our tests the cohesive energies of 22 transition metals missed by 0.4 eV per atom on average, and a compound carries its elements' errors in proportion.", "The states at the Fermi level are averaged over about 0.1 eV.", "A label such as Ag1 counts that element's sites, in the structure's order.", "The formation energy is relative to fcc Pd (ferromagnetic in r²SCAN, unlike the real metal; the moments lower that metal by about 10 meV per Pd atom), fcc Ag and fcc Au.", "Our list of phases has no other structure of this formula, so none was compared."], "values": {"formation_energy_eV_per_atom": -0.096, "energy_above_hull_meV_per_atom": 17, "cohesive_energy_eV_per_atom": 3.43, "band_gap_eV": 0.0, "states_at_fermi_level_per_eV_per_atom": 0.27, "unenhanced_sommerfeld_coefficient_mJ_per_K2_per_mol_of_atoms": 0.64, "density_g_per_cm3": 14.09, "volume_Å3_per_atom": 16.88, "magnetic_order": "none", "formation_energy_with_spin_orbit_eV_per_atom": -0.095, "band_gap_with_spin_orbit_eV": 0.0, "states_at_fermi_level_with_spin_orbit_per_eV_per_atom": 0.28, "dimensions_of_bonding": 3, "is_polar": false, "nearest_neighbours_Å": {"Pd–Au": 2.8, "Ag–Au": 2.83}, "neighbours": {"Pd": "5 Au at 2.80 to 2.90 Å, 6 Ag at 2.85 to 2.91 Å and 1 Pd at 2.88 Å [anticuboctahedron]", "Ag1": "6 Au at 2.83 to 2.94 Å, 3 Ag (1 at 2.85, 1 at 2.89 and 1 at 2.90 Å) and 3 Pd (1 at 2.88, 1 at 2.89 and 1 at 2.91 Å) [anticuboctahedron]", "Ag2": "5 Au (1 at 2.84, 1 at 2.88 and 3 at 2.91 Å), 3 Pd (2 at 2.85 and 1 at 2.89 Å) and 4 Ag at 2.85 to 2.93 Å [anticuboctahedron]", "Au1": "3 Pd (1 at 2.80, 1 at 2.88 and 1 at 2.90 Å), 5 Ag (1 at 2.84, 3 at 2.88 and 1 at 2.91 Å) and 4 Au (1 at 2.89, 2 at 2.90 and 1 at 2.92 Å) [anticuboctahedron]", "Au2": "6 Ag at 2.83 to 2.94 Å, 2 Pd at 2.84 and 2.85 Å and 4 Au at 2.89 to 2.94 Å [anticuboctahedron]"}, "lowest_mixture_of_other_formulas": [{"formula": "Pd2Ag4Au3", "space_group": "C2/m", "share_of_atoms": 0.491, "formation_energy_eV_per_atom": -0.115, "structure_is_from": "Alexandria"}, {"formula": "PdAgAu2", "space_group": "P4/mmm", "share_of_atoms": 0.291, "formation_energy_eV_per_atom": -0.122, "structure_is_from": "Alexandria"}, {"formula": "PdAg6Au5", "space_group": "Immm", "share_of_atoms": 0.218, "formation_energy_eV_per_atom": -0.095, "structure_is_from": "Alexandria"}], "energy_above_that_mixture_meV_per_atom": 17}, "structure": {"cell": {"a": 4.974, "b": 5.535, "c": 6.874, "alpha": 105.91, "beta": 111.17, "gamma": 89.72}, "sites": [["Pd", "2i", 0.1826, 0.4452, 0.1962], ["Ag", "2i", 0.2153, 0.3492, 0.6], ["Ag", "2i", 0.4132, 0.7476, 0.9994], ["Au", "2i", 0.0161, 0.9439, 0.1979], ["Au", "2i", 0.3851, 0.8393, 0.5962]], "relaxed_in": "r²SCAN", "before_relaxation": {"source": "a calculated one from the Alexandria database", "space_group": "P-1", "cell": {"a": 5.016, "b": 5.601, "c": 6.926, "alpha": 105.4, "beta": 111.01, "gamma": 90.25}, "sites": [["Pd", "2i", 0.1815, 0.4468, 0.1967], ["Ag", "2i", 0.2161, 0.3486, 0.5991], ["Ag", "2i", 0.4141, 0.7472, 0.9989], ["Au", "2i", 0.0166, 0.9438, 0.197], ["Au", "2i", 0.3846, 0.8402, 0.5968]]}}, "notes_on_the_results": {"notes": ["The relaxed crystal is itself among the listed phases, one from Alexandria.", "No lower state came from starting with parallel spins.", "Its electrons could fill whole bands, but these overlap the next by at least 1.88 eV."]}, "run_times": {"relaxation_and_ground_state": ["The learned potential PET-MAD, first guess at the structure, which DFT may not use (10 atoms): 12 s on 4 vCPUs (AMD EPYC).", "r²SCAN single point (10 atoms, 48 k-points, spin-polarised): 18 s on 4 vCPUs (AMD EPYC).", "r²SCAN single point, 4 runs (10 atoms): from 8 s (200 k-points, light settings) to 33 s (560 k-points) on 16 vCPUs (AMD EPYC), summing to 65 s.", "r²SCAN relaxation, 2 runs (10 atoms): 21 s (240 k-points, 5 steps) and 38 s (560 k-points, 4 steps) on 16 vCPUs (AMD EPYC).", "r²SCAN single point with band energies (10 atoms, 288 k-points, bands at 729 k-points): 30 s on 16 vCPUs (AMD EPYC).", "r²SCAN single point with density of states (10 atoms, 128 k-points, 1,024-point k-mesh for the density of states): 18 s on 16 vCPUs (AMD EPYC).", "r²SCAN+SOC single point with density of states (10 atoms, 128 k-points, 1,024-point k-mesh for the density of states): 97 s on 16 vCPUs (AMD EPYC).", "Together these used 74 vCPU-minutes."]}}